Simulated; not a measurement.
{"formula": "Zn2SnSiN4", "space_group": "Pmn2_1", "property": "point defect", "of": {"defect": "N vacancy", "site": ["N", "2a", 0, 0.6765, 0.3331]}, "method": {"name": "r²SCAN supercell at one k-point, searched from several starting structures in PBEsol, corrected for its size, and set against HSE06's band edges", "program": "VASP 6.6.1, with our DFT code for the band edges and the permittivity, and pydefect 0.10.1 for the correction", "known_error": "Seven anion vacancies' levels were 0.6 eV from measured ones on average; formation energies were 0.5 eV off for Schottky and Frenkel pairs, nearly all in halides, and a like calculation of neutral oxygen vacancies was 0.8 eV off."}, "notes": ["The remaining notes are on the crystal's structure and ground state.", "The gap in r²SCAN is typically 20 to 30% too narrow, by our tests."], "caution": "Some of these results are doubtful; see the notes after them.", "structure": {"cell": {"a": 6.348, "b": 5.623, "c": 5.256}, "sites": [["Zn", "4b", 0.2486, 0.1654, 0], ["Sn", "2a", 0, 0.347, 0.5001], ["Si", "2a", 0, 0.6733, 0.0013], ["N", "2a", 0, 0.3771, 0.8934], ["N", "2a", 0, 0.6765, 0.3331], ["N", "4b", 0.2246, 0.8224, 0.8881]], "relaxed_in": "r²SCAN", "starting_structure": "a calculated one from the Alexandria database"}, "values": {"host_band_gap_eV": 2.55, "stable_charges": [2, 1, 0], "transition_levels": [{"charges": "+2/+1", "above_valence_band_eV": 0.2, "below_conduction_band_eV": 2.35}, {"charges": "+1/0", "above_valence_band_eV": 2.52, "below_conduction_band_eV": 0.03, "kind": "shallow donor"}], "formation_energy_with_fermi_level_at_valence_band_top_eV": {"+2": 0.25, "+1": 0.45, "0": 2.98}, "formation_energy_with_fermi_level_in_mid_gap_eV": 1.73, "growth_for_these_energies": {"chemical_potentials_from_elements_at_0_K_eV": {"N": -0.18}, "in_equilibrium_with": ["the phases into which the crystal would decompose, in its place", "elemental Sn", "elemental Zn", "solid ZnSnN₂ from the Materials Project"]}, "unpaired_electrons": {"+2": 1, "+1": 0}, "capture_of_a_carrier": {"charge_before": 2, "captures": "electron", "zero_phonon_line_eV": 2.35, "relaxation_energy_eV": 0.64, "mean_phonon_energy_meV": 44, "huang_rhys_factor": 14.5, "classical_barrier_to_nonradiative_capture_eV": 1.15, "emission_peak_if_radiative_eV": 1.72, "emission_width_at_300_K_eV": 0.47}}, "ground_state": {"method": "r²SCAN", "program": "our DFT code", "energy_above_hull_meV_per_atom": 21, "magnetic_order": "none"}, "notes_on_the_results": {"notes": ["Charges from +3 to −1 were calculated, in a supercell of 64 atoms whose images lie 10.0 Å apart. There, at one mean-value k-point, away from Γ, VASP relaxed 13 defect structures with PBEsol, and then, with r²SCAN, the best at each charge that the defect held. A relaxation stops, often at its first step in the second functional, once it is predicted to gain under 4 meV more in the first or 8 meV in the second, and that gain is counted. One that runs out of steps may have up to 50 meV left. The size correction (after Kumagai and Oba) uses a static permittivity of 9.6 to 11.1 by axis. Of three sites it is on the one that is lowest at a charge of +3, by 0.06 and 0.06 eV in PBEsol. Its other charges were started only there, and on another site its levels may differ.", "Aligned by the mean electrostatic potential, HSE06's valence-band top lies 0.69 eV below r²SCAN's, and its conduction-band bottom 0.24 eV above r²SCAN's, whose gap is 1.63 eV with the supercell's settings. These values leave out spin–orbit coupling, which hardly changes the ground state's gap. Unless it is said below, a deep level stays put while those edges move, so its depth changes by that edge's shift.", "The level (+1/0) is shallow: no deeper state of its electron was found by a search that began in PBEsol, and a hydrogen-like model with a calculated band mass of 0.23 free-electron masses binds it by roughly 0.029 eV.", "At a charge of +2, with one unpaired electron and 38% of the atoms' spin on one Sn and one N, its nearest Si (at first 1.74 Å away) moves about 0.35 Å outwards, its 2 nearest Zn (at first 2.03 Å away) move about 0.25 Å outwards, and its nearest Sn (at first 2.05 Å away) moves about 0.05 Å inwards. At a charge of +1, its nearest Si (at first 1.74 Å away) moves about 0.2 Å outwards, its 2 nearest Zn (at first 2.03 Å away) move about 0.15 Å outwards, and its nearest Sn (at first 2.05 Å away) moves about 0.3 Å inwards.", "By these energies the crystal can't form from N₂ at 1000 K and 1 bar (−1.03 eV for N), so, of the growths that its competing phases allow, the one that needs the least of that gas is taken, whether or not it is the best. These energies put the crystal 21 meV per atom above its competing phases of other formulas, which is within the functional's error, so it is taken as level with them, which narrows the chemical potentials' range or fixes them.", "At a charge of +2 the defect can capture an electron from the conduction-band bottom, which frees 2.35 eV. The atoms then move, by 2.9 amu^½ Å in mass-weighted distance, and give 0.64 eV to phonons, so the emission peaks at 1.72 eV. Of that relaxation, 0.13 eV is the correction for the cell's size, mostly for the ions' polarisation beyond it. The motion and its forces are only those within the cell. By the forces that set off that motion, the phonons' mean energy is 44 meV, and so the Huang–Rhys factor is 15. That makes the band 0.39 eV wide at half its height in the cold, and 0.47 eV at 300 K. The two states' parabolas cross 1.2 eV up, which is the classical barrier to capture without light. Any error in HSE06's gap passes into these energies. Stiff modes rule the phonons' mean energy, so the Huang–Rhys factor is a lower bound. In our tests in GaN, this method's emission peaks were 0.15 to 0.9 eV too low.", "That near the valence-band top, and at so high a charge, (+2/+1) may not lie in the gap at all, given the error of the correction for the cell's size.", "These numbers aren't settled, and are only for information. With the Fermi level at the valence-band top, the formation energy came out at 6.44 eV at a charge of −1.", "The level (+2/+1) lies inside r²SCAN's own valence band, and would leave the gap if it moved with that edge to HSE06's. HSE06 often makes so wide a gap too narrow, by a few tenths of an eV or, in the widest, by over 2 eV, so levels may lie further from one edge or both than is given, and one just inside the true gap may be missed. The edges' error also passes into the formation energies of charged states, and of those with a shallow or localised carrier."]}, "run_times": {"this_property": ["Our DFT code, r²SCAN single point (16 atoms, 48 k-points): 18 s on 4 vCPUs (Intel Xeon Platinum 8124M).", "Our DFT code, HSE06 single point (16 atoms, 54 k-points): 41 s on 16 vCPUs (AMD EPYC).", "Our DFT code, r²SCAN single point with band energies (16 atoms, 108 k-points, bands at 4 k-points): 18 s on 4 vCPUs (AMD EPYC).", "Our DFT code, r²SCAN DFPT Γ-point phonons, permittivity and Born charges with their ground state (16 atoms, 96 k-points, further k-points of its own for the field's response): 69 s on 16 vCPUs (AMD EPYC).", "pydefect, finite-size charge corrections, 16 runs: 2 to 3 s each on 4 vCPUs, summing to 38 s.", "Its runs, timed or not, include those on the perfect crystal, and any on an element, but not those behind its hull of competing phases."]}}